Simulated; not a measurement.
{"formula": "Ba2CaSbO6", "space_group": "R-3", "property": "magnetic ordering temperature, exchange couplings and magnons", "method": {"name": "r²SCAN linear response, with a classical Monte Carlo", "program": "The DFT code and UppASD 6.0.2"}, "notes": ["These values belong to the calculated collinear order, which may well not be the real one, and another order would have others.", "The spins are turned slightly, with all the electrons free to relax, and the energy is mapped on E = −Σ J e·e over pairs of unit vectors, so a positive J favours parallel spins.", "The Curie–Weiss temperature is much rougher than an ordering temperature, and can have the wrong sign where couplings compete.", "A coupling's neighbours are the number of such pairs that an atom of its first site has, on average.", "The values leave out spin–orbit coupling.", "The remaining notes are on the crystal's structure and ground state.", "r²SCAN can give a metal moments that are too large, or that the real one lacks, and can choose the wrong order."], "caution": "Some of these results are doubtful; see the notes after them.", "values": {"curie_temperature_K": 107, "mean_field_temperature_K": 153, "curie_weiss_temperature_K": 153, "model_keeps_the_order": true, "magnon_bandwidth_meV": 660, "spin_wave_stiffness_meV_Å2": 660, "exchange_stiffness_pJ_per_m": 1.7, "mean_spins_with_what_they_induce_μB": {"O": 0.17}, "chief_couplings": [{"pair": "O–O", "distance_Å": 2.8, "neighbours": 4, "J_meV": 4.1}, {"pair": "O–O", "distance_Å": 3.21, "neighbours": 4, "J_meV": 2.4}, {"pair": "O–O", "distance_Å": 3.96, "neighbours": 1, "J_meV": 9.6}, {"pair": "O–O", "distance_Å": 4.14, "neighbours": 2, "J_meV": 1.5}, {"pair": "O–O", "distance_Å": 4.38, "neighbours": 2, "J_meV": 1.4}, {"pair": "O–O", "distance_Å": 5.16, "neighbours": 6, "J_meV": -0.7}, {"pair": "O–O", "distance_Å": 6.0, "neighbours": 8, "J_meV": 1.0}, {"pair": "O–O", "distance_Å": 6.0, "neighbours": 4, "J_meV": 0.2}]}, "structure": {"cell": {"a": 6.007, "c": 14.691}, "sites": [["Ba", "6c", 0, 0, 0.25], ["Ca", "3a", 0, 0, 0], ["Sb", "3b", 0, 0, 0.5], ["O", "18f", 0.0231, 0.4976, 0.2443]], "relaxed_in": "r²SCAN", "starting_structure": "a calculated one from the Open Quantum Materials Database"}, "ground_state": {"method": "r²SCAN", "program": "dft", "energy_above_hull_meV_per_atom": 31, "magnetic_order": "ferromagnetic"}, "notes_on_the_results": {"notes": ["No d or f shell in it has a moment of over 0.25 μB, so the model takes the atoms with the largest moments for its spins. Such moments needn't act as rigid spins, so its temperatures may be far off.", "An oxide or a halide without a gap is often a false metal, whose couplings can be far from the real crystal's.", "In this calculation it is a metal.", "All of one atom's couplings add up to: O +39.7 meV. The model fades them out between 12 and 24 Å, and each sum is of the faded ones, though the chief couplings are given whole.", "In the model this order is stable against every small turn, so no spiral, canting or other order lies lower.", "Moments this small change their size as they turn, which the model leaves out, so the temperatures may be wrong by a factor of two or more.", "The magnons are from linear spin-wave theory without anisotropy. The higher magnons would be broadened by the electrons' spin flips. The model holds these small moments at a fixed size, so its magnons may be far off.", "The response is on a k-mesh of 512 points, with a smearing of 0.1 eV.", "A metal's distant couplings converge slowly. In our test on 142 metals of up to 16 atoms, by the force theorem, a k-mesh 1.5 times as fine, with the couplings faded out by 36 Å, changed the mean-field temperature by a median 1%. It changed those stiffnesses and magnon speeds that we would give as values by a median 3%, and one in ten by over 14%, and it reversed the order's stability against small turns in 9 of the metals.", "The remaining notes are on the crystal's structure and ground state.", "The crystal's carriers and moments are those of holes in its anions' p bands. A functional without exact exchange spreads such holes too far, and so can a hybrid on the same symmetric structure. A real crystal would probably trap them, on single anions or in bonds between two, and not be a magnetic metal."]}, "run_times": {"this_property": ["r²SCAN single point (10 atoms, 98 k-points, spin-polarised, light settings): 8 s on 4 vCPUs (AMD EPYC).", "r²SCAN single point with exchange couplings (10 atoms, 8×8×8 k-mesh, spin-polarised): 2.9 min on 8 vCPUs (Intel Xeon).", "UppASD, classical Heisenberg Monte Carlo temperature scan with the model's ground state and spin waves (6 spins and 6,786 couplings per cell, supercells of some thousands of spins): 4.7 min on 4 vCPUs (AMD EPYC).", "Together these used 43 vCPU-minutes."]}}